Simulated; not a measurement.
{"formula": "C14H12BrNO", "space_group": "P2_1", "property": "band gap", "method": {"name": "HSE06, without phonons or spin–orbit coupling, but for the values that name the coupling", "program": "dft", "known_error": ""}, "notes": ["Coordinates of k are in the reciprocal axes of the conventional cell."], "structure": {"cell": {"a": 6.554, "b": 7.588, "c": 11.722, "beta": 104.4}, "sites": [["C", "2a", -0.0094, 0, 0.0701], ["C", "2a", 0.0045, 0.3017, 0.4566], ["C", "2a", 0.0335, 0.4224, 0.2704], ["C", "2a", 0.0852, 0.834, 0.6622], ["C", "2a", 0.2101, 0.358, 0.507], ["C", "2a", 0.2377, 0.4804, 0.3182], ["C", "2a", 0.305, 0.7754, 0.7197], ["C", "2a", 0.2959, 0.9535, 0.2808], ["C", "2a", 0.3245, 0.4479, 0.4371], ["C", "2a", 0.3192, 0.8827, 0.1749], ["C", "2a", 0.3269, 0.276, 0.7296], ["C", "2a", 0.3475, 0.3474, 0.6235], ["C", "2a", 0.4621, 0.9328, 0.3803], ["C", "2a", 0.4926, 0.2932, 0.8282], ["H", "2a", 0.0402, 0.9468, 0.822], ["H", "2a", 0.0384, 0.1361, 0.0931], ["H", "2a", 0.0855, 0.7336, 0.4904], ["H", "2a", 0.1008, 0.4496, 0.8706], ["H", "2a", 0.106, 0.4946, 0.0198], ["H", "2a", 0.1548, 0.024, 0.2859], ["H", "2a", 0.1849, 0.2069, 0.7351], ["H", "2a", 0.3051, 0.651, 0.7671], ["H", "2a", 0.3258, 0.5491, 0.265], ["H", "2a", 0.3863, 0.8718, 0.7844], ["H", "2a", 0.3964, 0.7545, 0.655], ["H", "2a", 0.3694, 0.0633, 0.5194], ["O", "2a", 0.1694, 0.8915, 0.0727], ["N", "2a", 0.479, 0.9912, 0.4931], ["Br", "2a", 0.469, 0.186, 0.9705]], "relaxed_in": "r²SCAN+rVV10", "starting_structure": "a measured one from the Crystallography Open Database"}, "values": {"band_gap_eV": 3.77, "gap_type": "indirect", "valence_top_at": "zone-boundary point k = (0, 0, 0.5)", "conduction_bottom_at": "zone-boundary point k = (0.5, 0, 0)", "least_direct_gap_eV": 3.83, "least_direct_gap_at": "zone-boundary point k = (0.5, 0, −0.5)", "band_gap_with_spin_orbit_eV": 3.77}, "ground_state": {"method": "r²SCAN+rVV10", "program": "dft", "energy_above_hull_meV_per_atom": 219, "band_gap_eV": 3.08, "magnetic_order": "none"}, "notes_on_the_results": {"notes": ["Spin–orbit coupling doesn't change the gap in r²SCAN on this structure, and so is taken not to change HSE06's.", "The remaining notes are on the crystal's structure and ground state.", "Its volume ends 5% smaller than in the measured structure from which it began. The calculation leaves out thermal and zero-point expansion."]}, "run_times": {"this_property": ["HSE06 single point with band energies (58 atoms, 12 k-points, bands at 6 k-points): 50 s on 16 vCPUs (Intel Xeon).", "r²SCAN single point, 2 runs (58 atoms): 24 s (24 k-points) and 39 s (72 k-points) on 16 vCPUs (Intel Xeon).", "r²SCAN single point with band energies, 2 runs (58 atoms, 24 k-points): 15 s (bands at 55 k-points) and 49 s (bands at 35 k-points) on 16 vCPUs.", "r²SCAN+SOC single point with band energies (58 atoms, 24 k-points, with a search for the band edges over many further k-points): 4.6 min on 16 vCPUs (Intel Xeon).", "Together these used 2.0 vCPU-hours.", "Of these, the runs added for a study of the band edges with spin–orbit coupling (methods run: r²SCAN, r²SCAN+SOC) used 1.8 vCPU-hours.", "A calculation may also rest on runs that weren't added for it."]}}